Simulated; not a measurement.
{"material": "amorphous SiO₂/largely crystalline HfO₂ with an oxide layer of 50% Sn and 50% Zr", "family": "dipole layers between amorphous silica and largely crystalline hafnia", "design": {"dopant": "Zr", "codopant": "Sn", "share": 50}, "added_cations_1e14_per_cm2": {"Sn": 3.63, "Zr": 3.63}, "method": "Learned potentials made this structure. NEP89 quenched the two films, and PET-MAD relaxed them, and then, with every mass set to 25 u, melted the middle of the stack at 5000 K, held it at 3200 K for 4.5 ps, cooled it to 1400 K in 9 ps and then to 100 K, and relaxed it. r²SCAN at 500 eV (PAW, Γ point, dipole correction) then relaxed it for up to 12 steps, towards 0.12 eV/Å. Atoms tagged 0 stayed where the potentials put them, and those tagged 2 moved as one body. The undoped stacks' and crystalline oxides' values were calculated beforehand in the DFT code, with the same PAW files. A threshold shift is the vacuum step of a blank, which is the same stack with a layer of HfO₂, less this stack's.", "check_against_measurements": "This method missed its check: for six elements, differences between mean shifts were 0.32 V off, where 0.25 was allowed and predicting no change gives 0.44. That supports a large change's direction, and not its size. The other quantities are unchecked. No measured shift was compared for Sn. No measured shift was compared for Zr.", "limits": "There is no silicon channel, gate metal or fixed charge, and the layer was put at the interface by hand. The potentials have no explicit long-range electrostatics. PET-MAD's energies favour large dipoles more than r²SCAN's do, so it probably exaggerates differences between layers. The slab's free faces can set its gap. The melt's height is fixed by an assumed volume for each oxide, which the added thickness mostly repeats.", "note": "This is one small glass. Its step scatters from glass to glass by 0.6 to 1.2 V, depending on the layer, so only the mean of many is a prediction. A state's shares are as the DFT code divides it among the atoms, and another division would give other shares.", "zero_of_the_shifts": "The blank only adds HfO₂ to HfO₂, which should shift nothing, yet its vacuum step lies 0.26 ± 0.05 V from that of the stack with no layer, for an unknown cause. So the zero of these shifts is unsure by about that much, and those from the blank were mostly more negative than the measured ones. This layer's mean shift is negative from the blank and positive from the stack with no layer, so the calculation doesn't show which way it moves a threshold.", "threshold_shift_of_all_cells_V": {"mean": -0.092, "standard_error": 0.066, "cells": 121, "mean_from_the_stack_with_no_layer": 0.193}, "r2SCAN": {"vacuum_step_hafnia_less_silica_eV": -0.592, "slab_gap_eV": 3.393, "highest_filled_state_shares": {"O": 0.95, "Si": 0.0, "Hf": 0.05, "Sn": 0.0, "Zr": 0.0}, "lowest_empty_state_shares": {"O": 0.56, "Si": 0.05, "Hf": 0.03, "Sn": 0.34, "Zr": 0.01}, "threshold_shift_V": -1.03, "largest_force_left_eV_per_angstrom": 4.772, "dopants": {"Sn": {"effective_coordination_number": 4.32, "oxygen_bond_angstrom": 2.042, "share_of_its_oxygens_on_Si": 0.53, "share_of_its_oxygens_on_Hf": 0.47}, "Zr": {"effective_coordination_number": 5.17, "oxygen_bond_angstrom": 2.06, "share_of_its_oxygens_on_Si": 0.25, "share_of_its_oxygens_on_Hf": 0.65}}, "Si_O_Si_bridges": 42, "oxygens_on_one_Si": 12, "O_O_bonds": 1}, "structure_from_the_learned_potentials": {"cell_angstrom": [10.5, 10.5, 29.0], "elements": "O Si O Si O O O Si Si Si Si O O O O O O O Si O O O O O O O O Si Si O O O Si Si Si Si O O O O O Si O Si Si O O Si O O O Si Si Si O O Si O O O O O O O O O O Si Si O O Si O O O O Hf O Hf O Hf O O O O O O O Hf O O O O Hf O Hf Hf Hf Hf Hf O O O O O O O O Hf Hf O O O O O O O O Hf Hf O O Hf O Hf O O Hf O Hf O Hf O O Hf O Hf O Hf Hf O Hf O O O O O O O O Sn O O Zr O Sn Sn O O Zr Zr Zr O O Sn O O O", "tags": "111000110111011110001100110111010010110011110001111000000001000001000001122112111111121221121221221122221211112111222112122222222112112122121122111111111111111111111111", "positions_angstrom": [[3.48, 2.622, 15.885], [3.372, 2.45, 11.795], [6.827, 2.277, 10.098], [8.991, 2.382, 6.26], [5.299, 9.043, 7.159], [9.316, 6.219, 5.174], [2.4, 1.37, 12.501], [5.83, 8.54, 15.216], [4.609, 7.704, 7.742], [2.02, 5.052, 11.247], [6.475, 2.689, 11.653], [2.095, 10.358, 10.341], [9.418, 9.768, 7.522], [6.365, 8.861, 13.711], [6.996, 5.713, 9.688], [2.77, 6.488, 11.134], [4.294, 5.21, 9.45], [3.86, 3.095, 8.047], [1.38, 1.75, 6.619], [6.755, 5.609, 5.167], [2.86, 3.96, 12.117], [4.472, 7.768, 9.355], [10.026, 8.776, 5.173], [5.055, 3.831, 5.908], [6.829, 4.275, 11.698], [8.855, 0.751, 9.734], [8.08, 2.36, 7.614], [4.22, 6.547, 10.387], [10.308, 5.402, 13.566], [1.862, 9.284, 12.811], [10.437, 7.407, 7.372], [5.622, 9.888, 20.143], [5.292, 5.45, 5.84], [2.692, 6.386, 6.191], [2.703, 0.936, 9.316], [8.342, 5.941, 8.8], [5.325, 6.492, 11.536], [9.552, 5.347, 9.664], [0.071, 2.704, 6.532], [8.96, 0.892, 5.556], [1.897, 4.441, 9.713], [1.612, 0.064, 11.888], [0.564, 5.251, 12.0], [9.448, 10.1, 10.75], [9.948, 10.167, 6.023], [8.339, 5.241, 7.359], [8.464, 3.611, 5.341], [7.625, 1.437, 8.939], [8.358, 9.438, 11.691], [0.032, 0.368, 11.692], [4.95, 2.351, 12.088], [4.161, 2.634, 6.525], [5.199, 0.071, 7.674], [8.218, 5.172, 5.74], [0.951, 0.298, 6.021], [2.693, 2.35, 5.854], [10.4, 7.28, 5.741], [2.547, 5.174, 7.284], [3.906, 0.121, 8.652], [10.151, 8.937, 9.793], [8.208, 7.57, 8.641], [5.4, 6.366, 7.207], [3.919, 6.022, 5.157], [6.625, 0.3, 8.382], [1.715, 1.569, 8.182], [3.214, 2.166, 10.219], [4.995, 1.237, 6.548], [9.597, 8.398, 8.371], [3.162, 4.442, 8.612], [3.12, 7.67, 7.085], [1.366, 6.71, 5.339], [6.799, 5.858, 11.304], [6.136, 4.421, 14.33], [1.907, 9.721, 23.839], [1.908, 6.223, 23.843], [7.42, 2.098, 12.824], [4.455, 4.382, 19.63], [1.906, 2.72, 23.839], [3.249, 6.612, 16.852], [9.461, 9.364, 14.628], [4.175, 1.101, 19.654], [2.926, 2.987, 19.726], [1.168, 9.745, 16.119], [2.92, 5.413, 18.644], [8.481, 9.536, 19.722], [4.312, 4.473, 21.83], [5.659, 0.993, 18.087], [9.562, 4.479, 21.828], [3.058, 7.972, 23.415], [9.146, 6.465, 16.656], [3.082, 4.967, 15.728], [9.566, 7.971, 21.83], [3.649, 0.042, 14.759], [3.054, 0.971, 23.412], [6.833, 0.974, 22.026], [4.553, 8.194, 19.663], [0.472, 9.721, 22.31], [5.723, 6.223, 22.314], [7.084, 9.868, 18.282], [9.654, 7.756, 19.673], [9.559, 0.978, 21.827], [1.587, 4.473, 22.025], [9.598, 9.725, 23.778], [9.596, 2.725, 23.779], [5.28, 3.616, 17.958], [9.6, 6.223, 23.785], [8.644, 9.643, 17.044], [1.693, 7.327, 15.691], [1.713, 9.726, 18.426], [1.258, 4.279, 19.365], [6.837, 4.474, 22.024], [5.204, 6.254, 20.168], [0.209, 2.663, 20.173], [0.234, 0.718, 17.993], [4.308, 0.972, 21.829], [7.159, 6.222, 23.842], [4.349, 9.724, 23.787], [8.46, 2.011, 16.019], [7.035, 2.567, 17.518], [8.304, 0.973, 23.411], [3.1, 9.856, 19.982], [4.349, 6.22, 23.783], [8.308, 7.972, 23.414], [1.592, 7.972, 22.023], [3.055, 4.47, 23.413], [7.156, 2.725, 23.84], [6.839, 7.971, 22.025], [5.719, 2.724, 22.313], [7.158, 9.721, 23.84], [9.704, 0.874, 19.72], [0.811, 3.933, 17.544], [5.72, 9.722, 22.314], [5.487, 2.674, 20.272], [0.466, 9.738, 20.173], [0.469, 2.723, 22.31], [9.08, 4.348, 13.351], [8.306, 4.473, 23.413], [1.583, 0.972, 22.023], [9.931, 0.528, 16.066], [0.471, 6.224, 22.314], [7.369, 4.399, 16.736], [7.261, 6.39, 17.346], [4.314, 7.978, 21.832], [4.346, 2.722, 23.782], [3.178, 8.188, 18.143], [8.06, 1.468, 18.81], [9.867, 6.935, 13.9], [8.173, 6.672, 19.118], [0.437, 6.1, 20.159], [7.886, 6.679, 12.118], [8.249, 8.298, 13.307], [6.977, 7.506, 15.697], [4.255, 7.943, 15.298], [7.676, 3.246, 14.462], [0.595, 1.888, 15.225], [4.478, 0.891, 16.305], [1.627, 3.455, 15.804], [5.979, 2.243, 15.755], [3.14, 0.649, 17.842], [2.493, 9.032, 14.691], [4.964, 4.185, 15.924], [10.207, 7.904, 16.041], [0.8, 4.811, 14.623], [5.154, 5.989, 16.969], [9.513, 3.82, 11.036], [6.109, 8.116, 18.332], [5.872, 9.841, 16.228], [0.342, 8.152, 18.081]]}, "structure_after_r2SCAN": {"cell_angstrom": [10.5, 10.5, 29.0], "elements": "O Si O Si O O O Si Si Si Si O O O O O O O Si O O O O O O O O Si Si O O O Si Si Si Si O O O O O Si O Si Si O O Si O O O Si Si Si O O Si O O O O O O O O O O Si Si O O Si O O O O Hf O Hf O Hf O O O O O O O Hf O O O O Hf O Hf Hf Hf Hf Hf O O O O O O O O Hf Hf O O O O O O O O Hf Hf O O Hf O Hf O O Hf O Hf O Hf O O Hf O Hf O Hf Hf O Hf O O O O O O O O Sn O O Zr O Sn Sn O O Zr Zr Zr O O Sn O O O", "tags": "111000110111011110001100110111010010110011110001111000000001000001000001122112111111121221121221221122221211112111222112122222222112112122121122111111111111111111111111", "positions_angstrom": [[3.784, 2.438, 15.668], [3.456, 2.341, 11.78], [6.858, 2.289, 10.023], [8.991, 2.382, 6.26], [5.299, 9.043, 7.159], [9.316, 6.219, 5.174], [2.449, 1.289, 12.48], [6.081, 8.388, 15.022], [4.609, 7.704, 7.742], [2.175, 4.992, 11.269], [6.498, 2.587, 11.589], [2.077, 10.334, 10.277], [9.418, 9.768, 7.522], [6.46, 8.798, 13.506], [7.032, 5.592, 9.672], [2.856, 6.455, 11.189], [4.294, 5.22, 9.45], [3.86, 3.095, 8.047], [1.38, 1.75, 6.619], [6.755, 5.609, 5.167], [3.011, 3.885, 12.126], [4.462, 7.788, 9.351], [10.026, 8.776, 5.173], [5.055, 3.831, 5.908], [6.527, 4.187, 11.662], [8.801, 0.635, 9.811], [8.08, 2.36, 7.614], [4.268, 6.566, 10.376], [10.447, 5.335, 13.449], [1.96, 9.185, 12.664], [10.437, 7.407, 7.372], [6.111, 9.589, 19.801], [5.292, 5.45, 5.84], [2.692, 6.386, 6.191], [2.702, 0.929, 9.293], [8.342, 5.941, 8.8], [5.409, 6.576, 11.488], [9.634, 5.442, 9.614], [0.071, 2.704, 6.532], [8.96, 0.892, 5.556], [1.931, 4.405, 9.742], [1.653, 0.011, 11.825], [0.695, 5.167, 11.93], [9.477, 10.004, 10.805], [9.948, 10.167, 6.023], [8.339, 5.241, 7.359], [8.464, 3.611, 5.341], [7.657, 1.391, 8.93], [8.571, 9.242, 11.866], [0.07, 0.317, 11.712], [5.017, 2.091, 12.061], [4.161, 2.634, 6.525], [5.199, 0.071, 7.674], [8.218, 5.172, 5.74], [0.951, 0.298, 6.021], [2.693, 2.35, 5.854], [10.4, 7.28, 5.741], [2.547, 5.174, 7.284], [3.906, 0.121, 8.652], [10.178, 8.892, 9.799], [8.208, 7.57, 8.641], [5.4, 6.366, 7.207], [3.919, 6.022, 5.157], [6.625, 0.3, 8.382], [1.715, 1.569, 8.182], [3.216, 2.15, 10.205], [4.995, 1.237, 6.548], [9.597, 8.398, 8.371], [3.162, 4.442, 8.612], [3.12, 7.67, 7.085], [1.366, 6.71, 5.339], [6.776, 5.714, 11.271], [6.48, 4.27, 14.195], [2.411, 9.455, 23.552], [2.412, 5.957, 23.557], [7.565, 2.024, 12.664], [4.894, 4.162, 19.398], [2.409, 2.454, 23.553], [3.647, 6.418, 16.601], [9.309, 9.275, 15.088], [4.558, 0.94, 19.442], [3.376, 2.71, 19.466], [1.447, 9.573, 15.684], [3.349, 5.15, 18.403], [9.029, 9.226, 18.954], [4.816, 4.207, 21.543], [6.0, 0.833, 17.858], [10.065, 4.213, 21.542], [3.562, 7.706, 23.128], [9.474, 6.318, 16.329], [3.422, 4.81, 15.423], [10.069, 7.705, 21.543], [4.053, -0.141, 14.528], [3.558, 0.705, 23.125], [7.337, 0.708, 21.74], [5.005, 7.889, 19.418], [0.976, 9.455, 22.023], [6.226, 5.957, 22.027], [7.366, 9.651, 18.07], [10.022, 7.46, 19.388], [10.062, 0.712, 21.54], [2.091, 4.207, 21.738], [10.102, 9.459, 23.491], [10.1, 2.459, 23.493], [5.679, 3.452, 17.711], [10.104, 5.957, 23.499], [9.086, 9.278, 16.422], [2.114, 7.161, 15.42], [2.159, 9.437, 18.231], [1.686, 4.05, 19.116], [7.341, 4.208, 21.737], [5.685, 5.996, 19.862], [0.682, 2.39, 19.863], [0.692, 0.495, 17.726], [4.812, 0.706, 21.543], [7.663, 5.956, 23.556], [4.853, 9.458, 23.501], [8.839, 1.8, 15.866], [7.416, 2.375, 17.373], [8.808, 0.707, 23.125], [3.542, 9.596, 19.778], [4.853, 5.954, 23.496], [8.812, 7.706, 23.127], [2.096, 7.706, 21.737], [3.558, 4.204, 23.127], [7.66, 2.459, 23.554], [7.343, 7.705, 21.739], [6.222, 2.458, 22.027], [7.662, 9.455, 23.553], [10.148, 0.676, 19.453], [1.199, 3.691, 17.307], [6.224, 9.456, 22.028], [5.958, 2.419, 19.961], [0.879, 9.522, 19.875], [0.973, 2.457, 22.024], [9.254, 4.269, 13.243], [8.81, 4.207, 23.126], [2.087, 0.706, 21.736], [10.456, 0.555, 15.86], [0.975, 5.958, 22.027], [7.791, 4.178, 16.536], [7.645, 6.155, 17.074], [4.818, 7.712, 21.546], [4.85, 2.456, 23.495], [3.601, 7.92, 17.948], [8.456, 1.158, 18.565], [10.064, 6.926, 13.711], [8.594, 6.346, 18.827], [0.855, 5.849, 19.84], [7.964, 6.389, 12.09], [8.239, 7.928, 13.295], [7.318, 7.31, 15.276], [4.576, 7.755, 15.159], [8.001, 3.081, 14.333], [0.97, 1.85, 14.869], [4.821, 0.732, 16.082], [1.974, 3.4, 15.52], [6.358, 2.047, 15.59], [3.521, 0.352, 17.607], [2.873, 8.868, 14.406], [5.292, 3.957, 15.703], [10.677, 7.66, 15.826], [0.94, 4.82, 14.56], [5.537, 5.789, 16.66], [9.82, 3.788, 10.703], [6.534, 7.836, 18.01], [6.225, 9.636, 16.082], [0.81, 7.86, 17.831]]}, "run_times": ["melt and quench of 2 cells with the learned potential PET-MAD, 64 runs (168 atoms): 2,034 to 7,077 s each on 4 vCPUs (AMD EPYC, Intel Xeon).", "r²SCAN relaxation, 127 runs (168 atoms): 129 to 1,223 s each on 16 vCPUs (AMD EPYC, Intel Xeon).", "HSE06 single point, 4 runs (168 atoms): 592 to 696 s each on 16 vCPUs (AMD EPYC, Intel Xeon)."]}